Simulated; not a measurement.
{"formula": "Sr8Bi5Se", "space_group": "I-4", "property": "relaxed structure and formation energy", "method": {"name": "r²SCAN+rVV10", "program": "dft"}, "notes": ["A learned potential took the relaxation's first steps, and DFT finished it. No distortion of lower symmetry was looked for, except any that an order of spins or orbitals brings, so the crystal may be unstable against one.", "The hull is built from a list of measured and predicted phases of these elements, in the same method. Most of those were relaxed by a learned potential and then loosely by DFT, which in a few left the potential's cell as it was.", "Without spin–orbit coupling, which lowers free atoms of Tl, Pb, Bi and Po, the cohesive energy is too high.", "The states at the Fermi level are averaged over about 0.1 eV.", "A label such as Sr1 counts that element's sites, in the structure's order.", "The formation energy is relative to fcc Sr (ferromagnetic in r²SCAN+rVV10, unlike the real metal; the moments lower that metal by about 8 meV per Sr atom), rhombohedral Bi and trigonal Se.", "Our list of phases has no other structure of this formula, so none was compared."], "values": {"formation_energy_eV_per_atom": -1.276, "energy_above_hull_meV_per_atom": 24, "cohesive_energy_eV_per_atom": 3.49, "band_gap_eV": 0.0, "states_at_fermi_level_per_eV_per_atom": 0.51, "unenhanced_sommerfeld_coefficient_mJ_per_K2_per_mol_of_atoms": 1.2, "density_g_per_cm3": 6.06, "volume_Å3_per_atom": 35.74, "magnetic_order": "none", "formation_energy_with_spin_orbit_eV_per_atom": -1.28, "band_gap_with_spin_orbit_eV": 0.0, "states_at_fermi_level_with_spin_orbit_per_eV_per_atom": 0.39, "dimensions_of_bonding": 3, "is_polar": false, "nearest_neighbours_Å": {"Sr–Se": 3.22, "Sr–Bi": 3.33}, "neighbours": {"Sr1": "1 Se at 3.22 Å, 5 Bi at 3.33 to 3.71 Å and 2 Sr at 3.83 and 3.85 Å", "Sr2": "5 Bi at 3.34 to 3.55 Å, 1 Se at 3.63 Å and 3 Sr (2 at 3.83 and 1 at 3.85 Å)", "Bi1": "8 Sr (4 at 3.36 and 4 at 3.61 Å)", "Bi2": "8 Sr at 3.33 to 3.71 Å", "Se": "8 Sr (4 at 3.22 and 4 at 3.63 Å)"}, "lowest_mixture_of_other_formulas": [{"formula": "Sr4Bi3", "space_group": "Pbam", "share_of_atoms": 0.5, "formation_energy_eV_per_atom": -1.121, "structure_is_by_analogy": true}, {"formula": "Sr3Bi2", "space_group": "R-3", "share_of_atoms": 0.357, "formation_energy_eV_per_atom": -1.116, "structure_is_by_analogy": true}, {"formula": "SrSe", "space_group": "Fm-3m", "share_of_atoms": 0.143, "formation_energy_eV_per_atom": -2.388, "structure_is_from": "the Materials Project"}], "energy_above_that_mixture_meV_per_atom": 24}, "structure": {"cell": {"a": 9.967, "c": 10.075}, "sites": [["Sr", "8g", 0.0674, 0.1875, 0.2994], ["Sr", "8g", 0.0755, 0.3232, 0.9442], ["Bi", "2a", 0, 0, 0], ["Bi", "8g", 0.1261, 0.2511, 0.6221], ["Se", "2c", 0, 0.5, 0.25]], "relaxed_in": "r²SCAN+rVV10", "before_relaxation": {"source": "a calculated one from the Alexandria database", "space_group": "I-4", "cell": {"a": 10.07, "c": 10.22}, "sites": [["Sr", "8g", 0.0656, 0.1899, 0.2992], ["Sr", "8g", 0.0757, 0.3221, 0.9417], ["Bi", "2a", 0, 0, 0], ["Bi", "8g", 0.1264, 0.2513, 0.6211], ["Se", "2c", 0, 0.5, 0.25]]}}, "notes_on_the_results": {"notes": ["The values with spin–orbit coupling rest on a further run, with no atom moved. All the others leave it out. The coupling's change in the states at the Fermi level is only rough, above all near a band's edge, since its tetrahedra aren't corrected for the bands' curvature. The states vary steeply with energy near the Fermi level, so their average can be far from the density at that level itself.", "The Sr₄Bi₃ in the mixture lies 22 meV per atom below a measured form, which is in space group I-43d (COD 4344124).", "The relaxed crystal is itself among the listed phases, one from Alexandria.", "No moments survive from a start with parallel spins.", "Its Fermi level lies about 0.4 eV below a gap of about 1.2 eV, with 1 hole between them for every 14 atoms."], "on_the_method": {"known_error": "On compounds with a large volume per atom in our tests, it missed measured formation enthalpies by 0.06 eV per atom and volumes by 1.7% on average. Its competing phases and elements may have used any of our builds. Put on one zero, their energies agreed within 0.13 meV per atom in nine of ten, but about one magnetic run in fifty ended in another state."}}, "run_times": {"relaxation_and_ground_state": ["The learned potential PET-MAD, first guess at the structure, which DFT may not use (14 atoms): 9 s on 4 vCPUs (Intel Xeon).", "r²SCAN+rVV10 single point, 2 runs (14 atoms): 18 s (3×3×3 k-mesh, spin-polarised) and 20 s (4×4×4 k-mesh, light settings) on 4 vCPUs (AMD EPYC).", "r²SCAN+rVV10 single point (14 atoms, 4×4×4 k-mesh, spin-polarised, light settings): 12 s on 16 vCPUs (AMD EPYC).", "r²SCAN+rVV10 relaxation, 2 runs (14 atoms): 20 s (192 k-points, 2 steps) and 21 s (72 k-points, 5 steps) on 16 vCPUs (AMD EPYC).", "r²SCAN+rVV10 single point with band energies (14 atoms, 96 k-points, bands at 89 k-points): 29 s on 16 vCPUs (AMD EPYC).", "r²SCAN+rVV10 single point with density of states (14 atoms, 32 k-points, 256-point k-mesh for the density of states): 24 s on 16 vCPUs (AMD EPYC).", "r²SCAN+rVV10+SOC single point with density of states (14 atoms, 32 k-points, 256-point k-mesh for the density of states): 50 s on 16 vCPUs (AMD EPYC).", "Together these used 45 vCPU-minutes."]}}